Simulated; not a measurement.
{"compound": "Ti(iPr-amd)2Cl2", "formula": "C16H34Cl2N4Ti", "g_per_mol": 401.2, "ligands_with_charges_guessed_from_their_bond_lengths": {"iPr-amd": "CC(C)N=C(C)[N-]C(C)C, bound by 2 N in the start", "Cl": "[Cl-], bound by 1 Cl in the start"}, "crystal": "This packing is hypothetical. The start is the measured structure of Zr(iPr-amd)2Cl2 (at 293 K, Ren et al., 2013, doi:10.1021/om400458r; COD 4081121), with its Zr replaced by Ti. A real crystal of the compound, if there is one, may pack or join in another way, which would probably make it less volatile. As it's used here, it's in P2_1/c and is made of molecules, with 8 C16H34Cl2N4Ti in a primitive cell.", "method": "Plane-wave PAW DFT in VASP 6.6.1, at 520 eV, without spin–orbit coupling. rev-vdW-DF2 relaxed the crystal, with its cell and in its starting symmetry unless a mode at Γ proved clearly unstable, and the free molecule. r²SCAN-D4, r²SCAN+rVV10 and, in all but the dearest crystals, PBE0-D4 are single points on those structures. The compound is taken to stay this crystal and to evaporate whole: melting, other crystal forms, the loss of a ligand and decomposition weren't calculated, so a value doesn't show that it can be sublimed. Each molecule is in a cube that keeps it over 9 Å from its images, with a dipole correction. The crystal's k-mesh is 2×1×1 for its energies, in a primitive cell of 9.6×14.4×30.3 Å, and repeats over at least 10.5 Å for its relaxation. PBE0's exact exchange is cut off at 7 Å in both phases. No larger or smaller molecule was tried in the vapour. Its vibrations weren't calculated, so it has no vapour pressure, and the crystal's stability is untested.", "known_errors": ["In a check against measurements, rev-vdW-DF2 met our marks for enthalpies and temperatures, but missed our mark for changes between like compounds. They're mostly halides, carbonyls, cyclopentadienyls and β-diketonates, with no amide or alkoxide. Some vibrations, single points and gases' shapes were redone after its first scores.", "On 69 measured crystals the enthalpy's mean error was 13% in rev-vdW-DF2, 13% in r²SCAN-D4, 19% in r²SCAN+rVV10 and 11% in PBE0-D4, with biases of +8%, +3%, +17% and +3%. Part of that is the measurements', as two of one compound differ by 13% on average, in the 39 that have several. In rev-vdW-DF2 the change between 92 like pairs was off by 14 kJ/mol (81% of its mean size), with the right sign in 40 of the 53 changes of 10 kJ/mol or more.", "On 29, the kelvins at which a measured pressure is reached were off by 8%, 12%, 8% and 12%, in that order of methods, and the pressures by a mean 1.0, 1.6, 1.0 and 1.7 powers of ten. For the 16 metal-organics, hypothetical packings included, log10 of the calculated pressure over the measured one averaged +1.2, +1.9, +0.1 and +2.4, and 9 M(acac)3's entropies of sublimation were 12 to 20% too high, which r²SCAN+rVV10's high enthalpies offset.", "Hypothetical packings were off by 24% in 25 enthalpies and 15% in 6 temperatures, in rev-vdW-DF2. The worst temperature, ZrBr4's, was off by -44%.", "A second DFT program, our DFT code, repeated 44 early crystals' static energies on the same structures. It differed by a mean 1.5% in r²SCAN+rVV10, but was always lower in rev-vdW-DF2: by 4 to 7% for compounds with carbon, and by up to 18% for halides.", "In small crystals, 680 eV (six tested) or finer grids (five) moved the static energies by 0.6% at most. Another 3 Å on the least vacuum and the mesh's least repeat (eleven) moved them by up to 0.3%, or 2% in SbI3. A larger cell for the vibrations moved six crystals' entropies by up to 1.6%, and their lowest optical modes by up to 7%, but in 39 whose first cell had forces of over 0.04 eV/Å it moved the entropy by up to 6%, and in 17 of those a low mode by 10 to 58%. ", "For a random 30 early molecules of over 35 atoms, a longer search of the gas's shapes, from another seed, gained at most 0.6 kJ/mol (0.3% of the static energy). "], "spin": {"net_unpaired_electrons": "0", "about": "The lowest that was found in r²SCAN, for the molecule in its starting shape. It's held in both phases, with the crystal's molecules parallel.", "others_in_kJ_per_mol_above_it": {"2": 145}}, "sublimation": [{"change": "Ti(iPr-amd)2Cl2, crystal → Ti(iPr-amd)2Cl2, gas", "static_energy_kJ_per_mol": {"rev-vdW-DF2": 137.0, "r²SCAN-D4": 118.4, "r²SCAN+rVV10": 140.7, "PBE0-D4": 112.0, "range": "28.7 kJ/mol, 23% of their mean size"}, "enthalpy_at_298_K_kJ_per_mol_guessed_as_2RT_less": {"rev-vdW-DF2": 132.1, "r²SCAN-D4": 113.4, "r²SCAN+rVV10": 135.7, "PBE0-D4": 107.1, "range": "28.6 kJ/mol, 23% of their mean size"}}], "parts_of_the_first_static_energy_kJ_per_mol": {"parting_the_rigid_molecules_in_rev-vdW-DF2": 153.5, "their_relaxing_in_the_gas_in_rev-vdW-DF2": -16.4, "the_D4_term_of_r²SCAN-D4": 78.1, "the_D4_term_of_PBE0-D4": 125.2}, "in_rev-vdW-DF2": {"mean_bonds_Å": {"relaxed_crystal": {"Ti–Cl": 2.322, "Ti–N": 2.086}, "gas": {"Ti–Cl": 2.284, "Ti–N": 2.1}}, "crystal": {"density_g_per_cm3": 1.298, "short_contacts_between_molecules_Å": {"Cl···H": 2.55, "H···H": 1.96, "C···H": 2.67}, "space_group": "P2_1/c", "hall_symbol": "-P 2ybc", "cell_Å_and_degrees": [9.585, 30.318, 15.77, 90.0, 116.333, 90.0], "fractional_sites": "Ti 0.1359 0.4766 0.2625; Ti 0.5659 0.2794 0.8725; Cl 0.3938 0.4887 0.2920; Cl 0.0479 0.5475 0.2115; Cl 0.7271 0.2972 0.0288; Cl 0.3503 0.2601 0.8948; N 0.0851 0.4434 0.1383; N 0.9090 0.4519 0.1910; N 0.1853 0.4189 0.3478; N 0.1687 0.4854 0.3987; N 0.6570 0.2177 0.8733; N 0.4877 0.2474 0.7391; N 0.4677 0.3395 0.8148; N 0.6929 0.3188 0.8217; C 0.2028 0.4742 0.0400; C 0.2876 0.4003 0.1185; C 0.6681 0.4929 0.1610; C 0.7904 0.4400 0.2976; C 0.3729 0.3603 0.3626; C 0.0837 0.3491 0.2622; C 0.3307 0.5511 0.4731; C 0.0488 0.5480 0.4403; C 0.8120 0.4178 0.0301; C 0.2925 0.4264 0.5239; C 0.1514 0.4325 0.0733; C 0.7605 0.4499 0.1958; C 0.2091 0.3712 0.3504; C 0.1977 0.5213 0.4668; C 0.9342 0.4376 0.1193; C 0.2139 0.4431 0.4237; C 0.7612 0.1849 0.0333; C 0.9137 0.1792 0.9389; C 0.4018 0.2997 0.6043; C 0.2260 0.2390 0.6099; C 0.1818 0.3503 0.7379; C 0.3508 0.3816 0.9002; C 0.8641 0.2756 0.7751; C 0.9738 0.3331 0.9042; C 0.5997 0.1753 0.7227; C 0.6123 0.3971 0.7707; C 0.7504 0.1816 0.9339; C 0.3943 0.2526 0.6372; C 0.3414 0.3697 0.8034; C 0.8364 0.3202 0.8107; C 0.5793 0.2132 0.7776; C 0.5925 0.3519 0.8023; H 0.1022 0.4951 0.9976; H 0.2592 0.4651 0.9950; H 0.2854 0.4932 0.1012; H 0.2507 0.3692 0.1383; H 0.3808 0.4151 0.1824; H 0.3348 0.3927 0.0680; H 0.6376 0.4990 0.0859; H 0.7385 0.5209 0.2024; H 0.5602 0.4913 0.1695; H 0.8548 0.4089 0.3229; H 0.8610 0.4666 0.3447; H 0.6794 0.4380 0.3026; H 0.4618 0.3725 0.4310; H 0.3931 0.3762 0.3063; H 0.3873 0.3244 0.3598; H 0.9660 0.3575 0.2530; H 0.0979 0.3130 0.2686; H 0.0926 0.3595 0.1980; H 0.4395 0.5324 0.4951; H 0.3014 0.5667 0.4040; H 0.3511 0.5771 0.5262; H 0.9538 0.5267 0.4374; H 0.0116 0.5636 0.3706; H 0.0697 0.5740 0.4936; H 0.8109 0.3814 0.0365; H 0.8335 0.4257 0.9690; H 0.6960 0.4301 0.0159; H 0.2058 0.4191 0.5502; H 0.3732 0.4513 0.5712; H 0.3581 0.3961 0.5285; H 0.0611 0.4162 0.0103; H 0.6910 0.4223 0.1505; H 0.1966 0.3579 0.4121; H 0.2319 0.5068 0.5376; H 0.8134 0.1545 0.0731; H 0.6451 0.1893 0.0302; H 0.8340 0.2130 0.0720; H 0.9100 0.1751 0.8686; H 0.9785 0.1511 0.9835; H 0.9789 0.2095 0.9710; H 0.5228 0.3096 0.6241; H 0.3506 0.3232 0.6356; H 0.3366 0.3010 0.5267; H 0.2201 0.2049 0.6321; H 0.1566 0.2410 0.5327; H 0.1739 0.2606 0.6444; H 0.0890 0.3725 0.7356; H 0.1670 0.3179 0.7639; H 0.1682 0.3462 0.6652; H 0.3433 0.3515 0.9371; H 0.2548 0.4040 0.8918; H 0.4623 0.3980 0.9449; H 0.7657 0.2663 0.7076; H 0.8806 0.2497 0.8276; H 0.9699 0.2770 0.7644; H 0.9624 0.3676 0.9219; H 0.0850 0.3295 0.9001; H 0.9761 0.3120 0.9617; H 0.6409 0.1455 0.7664; H 0.6859 0.1843 0.6969; H 0.4906 0.1676 0.6603; H 0.5876 0.4228 0.8114; H 0.5288 0.4020 0.6959; H 0.7298 0.4027 0.7777; H 0.6892 0.1503 0.9026; H 0.4416 0.2308 0.5999; H 0.3552 0.4005 0.7700; H 0.8232 0.3452 0.7565"}, "gas": {"Ti(iPr-amd)2Cl2": {"search": "The learned potential OrbMol-v2 relaxed 40 shaken starts, with any groups turned, and no other isomer tried. DFT relaxed the shape that it has in the crystal's start, and the potential's lowest. They ended within 0.3 kJ/mol.", "ligand_atoms_at_bonding_distance": "Ti has 2 Cl and 4 N", "dipole_D": 5.57, "structure_Å": "Ti 0.465 -0.123 0.126; Cl 1.697 0.325 1.996; Cl 2.067 -1.320 -0.977; N -0.666 -1.622 0.981; N -1.110 -0.940 -1.067; N -0.903 1.472 0.522; N 0.715 1.609 -0.968; C 0.719 -3.353 2.054; C -0.785 -1.859 3.435; C -0.731 -1.516 -3.431; C -2.046 0.546 -2.768; C -1.472 2.098 2.834; C -3.097 0.813 1.376; C 3.063 2.354 -1.031; C 1.898 1.565 -3.134; C -2.185 -3.105 -0.363; C -0.374 3.782 -0.330; C -0.600 -2.572 2.094; C -1.685 -0.896 -2.403; C -1.987 1.867 1.409; C 1.732 2.273 -1.788; C -1.335 -1.880 -0.164; C -0.209 2.288 -0.254; H 0.846 -3.867 1.089; H 0.744 -4.105 2.859; H 1.570 -2.669 2.185; H -1.757 -1.345 3.481; H 0.011 -1.118 3.590; H -0.746 -2.591 4.257; H -0.507 -2.564 -3.178; H 0.221 -0.968 -3.448; H -1.177 -1.484 -4.438; H -2.754 0.970 -2.040; H -1.143 1.173 -2.774; H -2.507 0.582 -3.767; H -0.700 2.883 2.851; H -1.020 1.179 3.232; H -2.298 2.402 3.497; H -3.479 0.678 0.353; H -3.933 1.120 2.024; H -2.713 -0.154 1.730; H 2.939 2.867 -0.064; H 3.446 1.343 -0.827; H 3.810 2.901 -1.626; H 0.953 1.557 -3.698; H 2.226 0.527 -2.984; H 2.655 2.086 -3.740; H -3.002 -3.133 0.376; H -1.578 -4.012 -0.216; H -2.620 -3.143 -1.367; H -0.623 4.091 -1.357; H 0.570 4.279 -0.057; H -1.158 4.141 0.344; H -1.431 -3.293 1.985; H -2.627 -1.478 -2.405; H -2.424 2.813 1.038; H 1.390 3.304 -1.996"}}}, "doubts": ["Some of these results are doubtful; see the notes after them."], "notes_on_the_results": {"doubts": ["The crystal wasn't fully relaxed, and has a force of 0.08 eV/Å."]}, "run_times": ["r²SCAN single point on a molecule, to choose its spin, in VASP, 2 runs (57 atoms): 119 to 274 s each on 16 vCPUs (AMD EPYC).", "rev-vdW-DF2 relaxation of a crystal and its cell in VASP, 6 runs (456 atoms): 10,850 to 12,812 s each on 32 vCPUs (AMD EPYC, Intel Xeon).", "single points on a crystal, up to r²SCAN+rVV10, in VASP (456 atoms): 3,694 s on 32 vCPUs (Intel Xeon).", "single points on a crystal, up to PBE0, in VASP (456 atoms): 18,504 s on 32 vCPUs (Intel Xeon).", "rev-vdW-DF2 single point on a molecule in its crystal's shape, in VASP, 2 runs (57 atoms): 226 to 244 s each on 16 vCPUs (AMD EPYC).", "a search of a molecule's shapes, with the learned potential OrbMol-v2 (57 atoms): 367 s on 8 vCPUs (AMD EPYC).", "rev-vdW-DF2 relaxation of a molecule in VASP, 2 runs (57 atoms): 1,450 to 1,524 s each on 16 vCPUs (AMD EPYC).", "single points on a molecule, up to r²SCAN+rVV10, in VASP (57 atoms): 642 s on 16 vCPUs (AMD EPYC).", "single points on a molecule, up to PBE0, in VASP (57 atoms): 259 s on 16 vCPUs (AMD EPYC)."]}